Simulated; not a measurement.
{"formula": "V6CoSn", "space_group": "Pm-3", "property": "Mössbauer parameters", "of": {"nucleus": "119Sn"}, "method": {"name": "r²SCAN", "program": "dft", "known_error": "In our tests its isomer shifts missed 27 measured ones by 0.12 mm/s on average, and its splittings were typically a quarter off, and too large for tin(II)."}, "notes": ["The parameters are for atoms at rest. Velocities are for the γ ray of 23.87 keV. The splitting has the sign of eQVzz, for the excited level's tabulated quadrupole moment Q of −132 mb (Stone, IAEA, INDC(NDS)-0833, 2021).", "The hyperfine field rests on the calculated magnetic order, leaves out its orbital and dipolar parts, and isn't given as a value. At Sb in Pd₂MnSb it was 15% too large (Phys. Rev. C 13, OSTI 7362589).", "The isomer shift is against CaSnO₃ or SnO₂, from the density at the nucleus by a straight line that is fitted to the measured shifts of 27 sites. How well it ranks similar crystals hasn't been tested.", "Spin–orbit coupling is left out, which can move the gradients at and beside Sn. In our tests it moved some heavy elements' by next to nothing, and Bi's in Bi₂Se₃ by over half.", "The gradients are those of the magnetic state, whose order, uneven filling of the orbitals or slight distortion can give a site a gradient or an asymmetry that the structure's symmetry forbids.", "Where the asymmetry is near 1, the signs and Vzz's axis say little.", "The remaining notes are on the crystal's structure and ground state.", "r²SCAN puts the magnetic metals Cr, Fe and Co too low in energy beside many of their compounds, so one that has been made can seem unstable, most of all where that element is among its competing phases.", "r²SCAN can give a metal moments that are too large, or that the real one lacks, and can choose the wrong order."], "caution": "The crystal's structure or ground state is in some doubt; see the notes after the results.", "structure": {"cell": {"a": 4.796}, "sites": [["V", "6f", 0.2343, 0, 0.5], ["Co", "1a", 0, 0, 0], ["Sn", "1b", 0.5, 0.5, 0.5]], "relaxed_in": "r²SCAN", "starting_structure": "a calculated one from the Open Quantum Materials Database"}, "values": {"sites": {"Sn": {"isomer_shift_mm_per_s": 1.51, "quadrupole_splitting_mm_per_s": 0.06, "Vzz_1e21_V_per_m2": -0.61, "asymmetry": 0.85, "Vzz_axis": "along ⟨100⟩", "contact_hyperfine_field_T": null}}}, "ground_state": {"method": "r²SCAN", "program": "dft", "energy_above_hull_meV_per_atom": 110, "magnetic_order": "antiferromagnetic"}, "notes_on_the_results": {"notes": ["At Sn the calculation gives a contact hyperfine field of zero.", "By Löwdin's projections, Sn's valence shell holds 1.32 s and 3.37 p electrons, of which the p orbital along the axis of Vzz holds 1.13 electrons, and the two across it 1.12 each on average. These counts move charge from anions to cations, so they compare only between sites with like neighbours, and to about 0.03 electron. In our tests an imbalance of under 0.2 electron followed the gradient poorly. In a few test crystals an s electron was worth about +3.6 mm/s of shift, and a p electron −0.4.", "The structure's symmetry would allow no gradient at Sn, but the magnetic order, or a distortion too slight to be shown, breaks that symmetry.", "The remaining notes are on the crystal's structure and ground state.", "In its magnetic order, a distortion strains the crystal by up to 0.5% and shifts atoms by up to 0.01 Å, which is averaged out in the structure that is given."]}, "run_times": {"this_property": ["r²SCAN single point with electric field gradients, 2 runs (16 atoms, spin-polarised): 85 s (900 k-points) and 1.8 min (432 k-points) on 16 vCPUs.", "r²SCAN single point (16 atoms, 432 k-points, spin-polarised): 55 s on 16 vCPUs (AMD EPYC).", "Together these used 66 vCPU-minutes."]}}